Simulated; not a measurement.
{"formula": "La2YIr4Ge3", "space_group": "P-4m2", "property": "optical response and colour of a metal", "method": {"name": "r²SCAN", "program": "dft", "known_error": "In our tests on 21 metals, its reflectance near 633 nm missed the measured one by 4 percentage points in the median, but by 19 to 28 in copper, TiN and AuAl₂, and in an earlier test by 38 in VN."}, "notes": ["The spectrum is that of independent particles, without local fields or spin–orbit coupling. The free electrons' damping isn't calculated, but taken as 0.1 eV. The transitions between bands are smeared by 0.1 eV, and their lifetimes, which would smooth peaks and dips, are left out.", "A reflectance is a flat surface's at normal incidence, and the colour is that of its mirror reflection in daylight. They and ε are means over polarisations. The film is free-standing and has that mean ε, and the sunlight is AM1.5G. The sphere is far smaller than the wavelength, and a value for a range is a mean over photon energy. The dip is the lowest clear local minimum from 390 to 750 nm, and its place is only rough.", "r²SCAN misplaces the f levels of La, so the transitions from or to them are unreliable.", "The lowest plasmon is taken as the first energy at which ε₁ rises through zero with an ε₂ under 2, or under 5 if that zero is sharp. The strongest peak of energy loss can lie far higher. Over 8 eV ε₁ often grazes zero, so the plasmon can be many eV wide, and another zero could have counted. Its energy hasn't been tested against measurement."], "structure": {"cell": {"a": 4.215, "c": 11.218}, "sites": [["La", "2g", 0, 0.5, 0.2666], ["Y", "1a", 0, 0, 0], ["Ir", "1c", 0.5, 0.5, 0.5], ["Ir", "1d", 0, 0, 0.5], ["Ir", "2g", 0, 0.5, 0.84], ["Ge", "1b", 0.5, 0.5, 0], ["Ge", "2g", 0, 0.5, 0.6191]], "relaxed_in": "r²SCAN", "starting_structure": "a calculated one from the Alexandria database"}, "values": {"unscreened_plasma_energy_of_free_electrons_eV": 3.19, "least_unscreened_plasma_energy_over_polarisations_eV": 3.08, "polarisation_of_plasmon_and_onset": "none, as they are those of the mean ε", "lowest_plasmon_eV": 14.91, "interband_onset_eV": null, "reflectance_percent": {"450 nm": 45, "550 nm": 47, "633 nm": 42, "650 nm": 42}, "permittivity_at_633_nm": {"ε1": 11, "ε2": 14}, "dip_in_reflectance": {"wavelength_nm": 670, "reflectance_percent": 42}, "interband_ε2": {"0.5 eV": 34, "0.75 eV": 29, "1 eV": 22, "1.25 eV": 19, "1.5 eV": 15, "2 eV": 14, "3 eV": 18, "5 eV": 9.2}, "colour_CIELAB": {"L*": 74, "a*": -5, "b*": 1, "C*": 5}, "sunlight_absorbed_by_an_opaque_piece_percent": 52, "daylight_through_a_10_nm_film_percent": 25, "width_of_hyperbolic_range_eV": 0.0, "absorption_of_a_small_sphere_in_water_um2_per_um3": {"400 to 700 nm": 11, "700 to 1350 nm": 5.9}, "mean_interband_ε2_from_800_to_2500_nm": 23}, "ground_state": {"method": "r²SCAN", "program": "dft", "energy_above_hull_meV_per_atom": 57, "magnetic_order": "none"}, "notes_on_the_results": {"notes": ["The free electrons' plasma energy is 3.19 eV (3.2 across c and 3.1 along c). The mean ε₁ first rises through zero at 0.85 eV, but with an ε₂ of 25 that is too damped to count as a plasmon. The lowest zero that is sharp, or has little loss, is the plasmon at 14.91 eV.", "Up to 8 eV, the mean ε₂ of the transitions between bands has a local peak of 20 at 2.4 eV. It is already over 1 at 0.3 eV, the lowest energy that is looked at, so no onset is given. A clear window, in which it stays under 1 just above the plasmon, is looked for only where the plasmon lies under 5 eV.", "At 633 nm, depending on the polarisation, it reflects 43% across c and 40% along c, a contrast of 3 points.", "The absorption of a small sphere of it in water has no strong, clear peak between 0.5 and 5 eV, but rises to 51 μm² per μm³ by 5 eV. The sphere's plasmon needs ε₁ near −3.5 and a small ε₂.", "From 3.34 eV to 5.44 eV, ε₁ is negative for one polarisation and positive for another, and that is the widest of several such stretches. But to count as hyperbolic it has to be larger in size than ε₂ in both, and no such range is 0.05 eV wide. Within that stretch it comes nearest at 3.41 eV, where ε is 2.2 + 15i across c and −2.7 + 20i along c."]}, "run_times": {"this_property": ["r²SCAN single point with independent-particle optics (10 atoms, 300 k-points, 75-point k-mesh for the optics, 181 bands, k·p interpolation between the k-points): 94 s on 4 vCPUs (AMD EPYC)."]}}